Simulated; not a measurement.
{"formula": "Mg2PSe", "space_group": "R3m", "property": "relaxed structure and formation energy", "method": {"name": "r²SCAN", "program": "dft", "known_error": "On compounds other than oxides and halides in our tests, it missed measured formation enthalpies by 0.06 eV per atom and volumes by 1.6% on average. Its competing phases and elements may have used any of our builds. Put on one zero, their energies agreed within 0.13 meV per atom in nine of ten, but about one magnetic run in fifty ended in another state."}, "notes": ["A learned potential took the relaxation's first steps, and DFT finished it. No distortion of lower symmetry was looked for, except any that an order of spins or orbitals brings, so the crystal may be unstable against one.", "The hull is built from a list of measured and predicted phases of these elements, in the same method. Most of those were relaxed by a learned potential and then loosely by DFT, which in a few left the potential's cell as it was.", "A label such as Mg1 counts that element's sites, in the structure's order.", "The formation energy is relative to hcp Mg, black P (measured enthalpies usually start from red P or else from white P, which lies higher) and trigonal Se.", "Our list of phases has no other structure of this formula, so none was compared."], "values": {"formation_energy_eV_per_atom": -1.002, "energy_above_hull_meV_per_atom": 93, "cohesive_energy_eV_per_atom": 3.34, "band_gap_eV": 0.84, "gap_is_direct": true, "least_direct_gap_eV": 0.84, "density_g_per_cm3": 3.35, "volume_Å3_per_atom": 19.64, "magnetic_order": "none", "dimensions_of_bonding": 3, "is_polar": true, "nearest_neighbours_Å": {"P–P": 2.36, "Mg–P": 2.58, "Mg–Se": 2.77}, "neighbours": {"Mg1": "6 Se (3 at 2.77 and 3 at 2.79 Å) [MgSe₆ octahedron]", "Mg2 and Mg3": "3 P at 2.68 Å and 3 Se at 2.79 to 2.81 Å [MgP₃Se₃ octahedron, angles 87 to 96°]", "Mg4": "6 P at 2.58 Å", "P1 and P2": "1 P at 2.36 Å and 6 Mg at 2.58 to 2.68 Å", "Se1 and Se2": "6 Mg at 2.77 to 2.81 Å"}, "shortest_distances_of_other_pairs_Å": {"Mg–Mg": 3.21}, "lowest_mixture_of_other_formulas": [{"formula": "MgSe", "space_group": "P6_3mc", "share_of_atoms": 0.5, "formation_energy_eV_per_atom": -1.473, "structure_is_from": "the Materials Project"}, {"formula": "Mg3P2", "space_group": "Ia-3", "share_of_atoms": 0.375, "formation_energy_eV_per_atom": -0.824, "structure_is_from": "the Materials Project"}, {"formula": "MgP4", "space_group": "P2_1/c", "share_of_atoms": 0.125, "formation_energy_eV_per_atom": -0.399, "structure_is_from": "the Materials Project"}], "energy_above_that_mixture_meV_per_atom": 93}, "structure": {"cell": {"a": 3.98, "c": 34.365}, "sites": [["Mg", "3a", 0, 0, 0], ["Mg", "3a", 0, 0, 0.0933], ["Mg", "3a", 0, 0, 0.2423], ["Mg", "3a", 0, 0, 0.501], ["P", "3a", 0, 0, 0.8], ["P", "3a", 0, 0, 0.8686], ["Se", "3a", 0, 0, 0.3796], ["Se", "3a", 0, 0, 0.6218]], "relaxed_in": "r²SCAN", "before_relaxation": {"source": "a calculated one from the Alexandria database", "space_group": "R3m", "cell": {"a": 4.005, "c": 34.481}, "sites": [["Mg", "3a", 0, 0, 0], ["Mg", "3a", 0, 0, 0.0934], ["Mg", "3a", 0, 0, 0.2421], ["Mg", "3a", 0, 0, 0.501], ["P", "3a", 0, 0, 0.7998], ["P", "3a", 0, 0, 0.8688], ["Se", "3a", 0, 0, 0.3797], ["Se", "3a", 0, 0, 0.6217]]}}, "notes_on_the_results": {"notes": ["Through its 0 to 6 P and 0 to 6 Se, each Mg shares a face with 0 to 1 Mg, edges with 9 to 12 Mg, and corners with 6 to 9 Mg (Mg–Se/P–Mg 132 to 179°).", "The MgSe in the mixture lies 11 meV per atom below a measured form, which is in space group Fm-3m (COD 9008673).", "No moments survive from a start with parallel spins.", "The band gap is direct, at the zone-boundary point k = (0, 0, 1.5). Here k is in the reciprocal axes of the conventional cell.", "At its size, the gap in r²SCAN is typically 20 to 40% too narrow, by our tests, and can be under half the real one."]}, "run_times": {"relaxation_and_ground_state": ["The learned potential PET-MAD, first guess at the structure, which DFT may not use (8 atoms): 14 s on 4 vCPUs (AMD EPYC).", "r²SCAN single point, 2 runs (8 atoms): 8 s (338 k-points) and 11 s (100 k-points, spin-polarised) on 4 vCPUs (AMD EPYC).", "r²SCAN relaxation (8 atoms, 100 k-points, 5 steps): 12 s on 4 vCPUs (AMD EPYC).", "r²SCAN single point with band energies, 2 runs (8 atoms, 169 k-points): 6 s (bands at 3 k-points) and 13 s (bands at 88 k-points) on 4 vCPUs (AMD EPYC).", "Together these used 4.3 vCPU-minutes."]}}